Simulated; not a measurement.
{"material": "amorphous SiO₂/largely crystalline HfO₂ with an oxide layer of 75% Y and 25% Sc", "family": "dipole layers between amorphous silica and largely crystalline hafnia", "design": {"dopant": "Y", "codopant": "Sc", "share": 25}, "added_cations_1e14_per_cm2": {"Sc": 1.81, "Y": 5.44}, "method": "Learned potentials made this structure. NEP89 quenched the two films, and PET-MAD relaxed them, and then, with every mass set to 25 u, melted the middle of the stack at 5000 K, held it at 3200 K for 4.5 ps, cooled it to 1400 K in 9 ps and then to 100 K, and relaxed it. r²SCAN at 500 eV (PAW, Γ point, dipole correction) then relaxed it for up to 12 steps, towards 0.12 eV/Å. Atoms tagged 0 stayed where the potentials put them, and those tagged 2 moved as one body. The undoped stacks' and crystalline oxides' values were calculated beforehand in the DFT code, with the same PAW files. A threshold shift is the vacuum step of a blank, which is the same stack with a layer of HfO₂, less this stack's.", "check_against_measurements": "This method missed its check: for six elements, differences between mean shifts were 0.32 V off, where 0.25 was allowed and predicting no change gives 0.44. That supports a large change's direction, and not its size. The other quantities are unchecked. Measured with Sc alone, in other stacks: −0.05 V for a whole film of its oxide, with fixed charge taken out (Adachi et al., ECS Transactions 11(4), 157, 2007). Measured with Y alone, in other stacks: −0.14 V for 0.1 nm of its oxide, and −0.22 V for 0.7 nm (Zheng et al., IEEE Transactions on Electron Devices, 2022).", "limits": "There is no silicon channel, gate metal or fixed charge, and the layer was put at the interface by hand. The potentials have no explicit long-range electrostatics. PET-MAD's energies favour large dipoles more than r²SCAN's do, so it probably exaggerates differences between layers. The slab's free faces can set its gap. The melt's height is fixed by an assumed volume for each oxide, which the added thickness mostly repeats.", "note": "This is one small glass. Its step scatters from glass to glass by 0.6 to 1.2 V, depending on the layer, so only the mean of many is a prediction. A state's shares are as the DFT code divides it among the atoms, and another division would give other shares.", "zero_of_the_shifts": "The blank only adds HfO₂ to HfO₂, which should shift nothing, yet its vacuum step lies 0.26 ± 0.05 V from that of the stack with no layer, for an unknown cause. So the zero of these shifts is unsure by about that much, and those from the blank were mostly more negative than the measured ones.", "threshold_shift_of_all_cells_V": {"mean": -0.371, "standard_error": 0.071, "cells": 128, "mean_from_the_stack_with_no_layer": -0.106}, "r2SCAN": {"vacuum_step_hafnia_less_silica_eV": -1.553, "slab_gap_eV": 4.135, "highest_filled_state_shares": {"O": 0.95, "Si": 0.02, "Hf": 0.01, "Y": 0.02, "Sc": 0.0}, "lowest_empty_state_shares": {"O": 0.41, "Si": 0.0, "Hf": 0.58, "Y": 0.0, "Sc": 0.0}, "threshold_shift_V": -0.092, "largest_force_left_eV_per_angstrom": 0.115, "dopants": {"Sc": {"effective_coordination_number": 4.54, "oxygen_bond_angstrom": 2.024, "share_of_its_oxygens_on_Si": 0.6, "share_of_its_oxygens_on_Hf": 0.2}, "Y": {"effective_coordination_number": 5.4, "oxygen_bond_angstrom": 2.271, "share_of_its_oxygens_on_Si": 0.37, "share_of_its_oxygens_on_Hf": 0.59}}, "Si_O_Si_bridges": 43, "oxygens_on_one_Si": 10, "O_O_bonds": 0}, "structure_from_the_learned_potentials": {"cell_angstrom": [10.5, 10.5, 29.0], "elements": "O O O O O O Si Si Si O O O Si O Si Si Si Si O O O O O Si O O O Si O O Si O O O Si O O O Si O O Si O O O O O Si Si O Si O O O O O Si O O Si O Si O Si Si Si O O Si O O O O Hf Hf O Hf Hf O O Hf O O O Hf O O O O O O O Hf O Hf O O O O O Hf Hf O O O Hf Hf Hf O Hf O Hf O O O Hf O Hf O O O O O Hf O O O O O Hf O O Hf O Hf O O O Hf O O Hf Hf O Y Y Y O O O O O O O O Y O O O Sc Sc O Y Y", "tags": "11001100000011010001100001110101101101101100000100001011100001010101011112222112122221212122212121222122211211112112121221211112221211111111221211111111111111111111", "positions_angstrom": [[1.352, 5.412, 11.892], [3.723, 5.3, 10.83], [2.245, 6.961, 6.125], [9.739, 0.756, 5.339], [0.796, 1.141, 11.204], [7.183, 10.419, 10.318], [4.377, 3.445, 6.907], [8.325, 4.834, 6.687], [2.793, 5.748, 7.054], [3.972, 4.904, 6.274], [1.731, 2.239, 8.977], [9.006, 8.667, 5.666], [4.471, 8.709, 11.568], [0.823, 9.532, 12.751], [6.05, 4.673, 8.915], [7.66, 0.636, 11.723], [5.438, 9.182, 6.743], [8.047, 7.608, 6.464], [8.058, 1.578, 7.11], [2.472, 3.044, 11.408], [3.608, 7.887, 10.471], [2.16, 9.079, 7.876], [0.265, 2.458, 6.915], [9.608, 6.411, 8.698], [4.755, 3.789, 8.467], [6.943, 4.09, 10.108], [10.373, 8.057, 14.726], [0.124, 10.196, 11.453], [3.973, 8.956, 6.068], [5.284, 2.495, 11.358], [6.451, 1.424, 6.987], [6.655, 4.223, 12.862], [3.444, 4.6, 13.36], [10.213, 9.863, 7.546], [10.318, 5.028, 11.369], [0.029, 3.606, 10.594], [1.187, 9.284, 5.468], [5.612, 6.171, 9.398], [3.345, 8.522, 14.261], [9.506, 5.06, 7.8], [9.63, 6.024, 10.277], [2.776, 4.568, 11.898], [5.422, 9.258, 8.386], [1.712, 4.614, 7.525], [3.032, 2.526, 6.793], [6.487, 8.022, 6.337], [5.645, 2.652, 6.275], [4.074, 6.496, 9.788], [9.346, 2.083, 6.249], [3.34, 6.514, 8.366], [2.411, 8.58, 6.34], [6.914, 4.845, 7.534], [5.549, 7.697, 12.143], [8.411, 7.38, 8.072], [0.402, 9.401, 10.05], [9.084, 10.394, 11.937], [1.222, 2.508, 10.506], [0.404, 7.352, 8.469], [8.251, 6.157, 5.75], [1.647, 2.975, 7.548], [6.047, 0.08, 6.184], [0.631, 9.471, 14.393], [5.942, 1.275, 8.52], [6.668, 3.303, 11.505], [10.173, 9.781, 5.925], [5.826, 10.428, 9.449], [8.738, 3.546, 5.765], [4.739, 10.161, 10.699], [0.667, 8.96, 8.49], [4.668, 8.023, 15.015], [10.409, 0.251, 15.045], [2.694, 7.165, 13.676], [9.5, 5.593, 15.684], [2.14, 4.387, 22.129], [9.137, 4.38, 22.135], [0.388, 0.245, 21.837], [0.393, 6.97, 23.23], [7.327, 7.91, 19.409], [5.757, 9.412, 19.945], [7.391, 5.496, 21.85], [9.169, 0.155, 18.507], [7.391, 0.247, 21.844], [5.642, 5.826, 23.661], [0.372, 2.967, 21.646], [3.889, 1.717, 23.23], [7.673, 6.672, 17.667], [2.138, 0.577, 23.647], [5.746, 0.561, 16.122], [5.637, 3.015, 23.615], [0.305, 6.632, 17.949], [2.148, 8.27, 23.593], [3.907, 8.219, 21.642], [0.384, 1.718, 23.229], [2.091, 9.346, 20.034], [3.898, 6.972, 23.23], [7.58, 1.327, 18.038], [9.144, 8.267, 23.607], [9.579, 5.134, 12.792], [2.144, 5.83, 23.653], [2.132, 3.017, 23.596], [5.643, 9.632, 22.126], [0.471, 8.044, 19.463], [9.14, 0.572, 23.655], [3.893, 0.247, 21.835], [5.648, 8.268, 23.605], [7.356, 2.793, 19.487], [5.868, 0.11, 17.941], [5.643, 4.381, 22.138], [2.455, 6.986, 19.133], [3.918, 3.055, 19.567], [2.016, 4.158, 19.97], [3.151, 3.358, 15.167], [5.635, 0.572, 23.653], [9.186, 1.593, 19.929], [9.082, 6.832, 19.751], [7.387, 1.718, 23.237], [7.582, 9.277, 17.879], [9.139, 9.631, 22.128], [2.393, 1.849, 16.417], [9.146, 5.825, 23.659], [3.897, 2.968, 21.649], [3.838, 4.404, 18.123], [3.895, 5.494, 21.845], [2.046, 0.396, 17.738], [6.514, 0.582, 12.912], [5.705, 4.072, 20.04], [1.211, 3.555, 14.507], [9.131, 3.015, 23.613], [7.385, 2.965, 21.652], [2.141, 9.636, 22.122], [9.179, 9.326, 20.004], [0.39, 5.493, 21.844], [3.91, 8.36, 19.512], [2.273, 1.677, 19.264], [0.38, 2.746, 19.516], [9.159, 4.112, 19.954], [0.111, 1.45, 17.814], [4.144, 1.966, 14.072], [1.968, 5.327, 18.029], [0.413, 9.47, 17.997], [0.387, 8.218, 21.644], [7.396, 6.972, 23.237], [9.174, 5.386, 18.288], [7.397, 8.216, 21.647], [8.481, 7.497, 15.789], [0.981, 5.878, 14.382], [5.777, 5.299, 17.399], [5.356, 1.731, 19.08], [2.186, 9.414, 15.029], [8.368, 2.893, 15.011], [7.926, 2.238, 11.566], [3.832, 9.822, 18.032], [7.006, 6.242, 14.87], [7.509, 4.082, 17.958], [2.384, 5.281, 16.097], [10.411, 2.327, 15.681], [3.744, 9.473, 12.858], [5.11, 4.0, 15.659], [0.312, 4.034, 17.913], [4.523, 1.066, 12.403], [8.228, 4.709, 14.217], [5.446, 7.063, 18.951], [5.123, 6.23, 13.706], [6.282, 2.124, 14.854]]}, "structure_after_r2SCAN": {"cell_angstrom": [10.5, 10.5, 29.0], "elements": "O O O O O O Si Si Si O O O Si O Si Si Si Si O O O O O Si O O O Si O O Si O O O Si O O O Si O O Si O O O O O Si Si O Si O O O O O Si O O Si O Si O Si Si Si O O Si O O O O Hf Hf O Hf Hf O O Hf O O O Hf O O O O O O O Hf O Hf O O O O O Hf Hf O O O Hf Hf Hf O Hf O Hf O O O Hf O Hf O O O O O Hf O O O O O Hf O O Hf O Hf O O O Hf O O Hf Hf O Y Y Y O O O O O O O O Y O O O Sc Sc O Y Y", "tags": "11001100000011010001100001110101101101101100000100001011100001010101011112222112122221212122212121222122211211112112121221211112221211111111221211111111111111111111", "positions_angstrom": [[1.48, 5.441, 11.75], [3.83, 5.247, 10.72], [2.245, 6.961, 6.125], [9.739, 0.756, 5.339], [0.781, 1.171, 11.231], [7.242, 10.272, 10.228], [4.377, 3.445, 6.907], [8.325, 4.834, 6.687], [2.793, 5.748, 7.054], [3.972, 4.904, 6.274], [1.731, 2.239, 8.977], [9.006, 8.667, 5.666], [4.515, 8.689, 11.548], [0.974, 9.519, 12.676], [6.05, 4.673, 8.915], [7.755, 0.526, 11.592], [5.438, 9.182, 6.743], [8.047, 7.608, 6.464], [8.058, 1.578, 7.11], [2.53, 3.028, 11.366], [3.626, 7.872, 10.471], [2.16, 9.079, 7.876], [0.265, 2.458, 6.915], [9.608, 6.411, 8.698], [4.755, 3.789, 8.467], [6.999, 4.109, 10.068], [10.497, 7.938, 14.542], [0.194, 10.183, 11.428], [3.973, 8.956, 6.068], [5.403, 2.343, 11.137], [6.451, 1.424, 6.987], [6.821, 3.904, 12.77], [3.569, 4.636, 13.233], [10.213, 9.863, 7.546], [10.435, 5.056, 11.286], [0.083, 3.622, 10.547], [1.187, 9.284, 5.468], [5.658, 6.202, 9.344], [3.454, 8.524, 14.215], [9.506, 5.06, 7.8], [9.657, 6.046, 10.271], [2.88, 4.557, 11.798], [5.422, 9.258, 8.386], [1.712, 4.614, 7.525], [3.032, 2.526, 6.793], [6.487, 8.022, 6.337], [5.645, 2.652, 6.275], [4.124, 6.509, 9.753], [9.346, 2.083, 6.249], [3.34, 6.514, 8.366], [2.411, 8.58, 6.34], [6.914, 4.845, 7.534], [5.587, 7.683, 12.115], [8.411, 7.38, 8.072], [0.468, 9.418, 10.032], [9.148, 10.258, 11.904], [1.254, 2.503, 10.5], [0.404, 7.352, 8.469], [8.251, 6.157, 5.75], [1.647, 2.975, 7.548], [6.047, 0.08, 6.184], [0.704, 9.371, 14.285], [5.942, 1.275, 8.52], [6.787, 3.135, 11.34], [10.173, 9.781, 5.925], [5.853, 10.415, 9.428], [8.738, 3.546, 5.765], [4.783, 10.13, 10.678], [0.667, 8.96, 8.49], [4.739, 8.013, 15.01], [10.422, 0.102, 14.935], [2.768, 7.224, 13.575], [9.547, 5.504, 15.527], [2.29, 4.151, 21.568], [9.287, 4.145, 21.574], [0.538, 0.01, 21.277], [0.544, 6.735, 22.67], [7.472, 7.692, 18.898], [5.919, 9.197, 19.394], [7.541, 5.26, 21.29], [9.323, -0.088, 17.923], [7.541, 0.011, 21.284], [5.793, 5.591, 23.101], [0.523, 2.732, 21.086], [4.04, 1.482, 22.669], [7.679, 6.404, 17.239], [2.288, 0.342, 23.087], [5.73, 0.523, 15.66], [5.787, 2.779, 23.054], [0.515, 6.361, 17.521], [2.298, 8.035, 23.033], [4.057, 7.984, 21.081], [0.534, 1.483, 22.669], [2.224, 9.12, 19.489], [4.048, 6.737, 22.669], [7.736, 1.069, 17.454], [9.294, 8.032, 23.047], [9.76, 5.15, 12.727], [2.294, 5.595, 23.093], [2.282, 2.782, 23.036], [5.794, 9.397, 21.565], [0.609, 7.815, 18.94], [9.29, 0.337, 23.094], [4.043, 0.011, 21.275], [5.798, 8.033, 23.044], [7.535, 2.504, 18.939], [6.002, -0.133, 17.379], [5.793, 4.146, 21.577], [2.646, 6.738, 18.72], [4.014, 2.624, 19.022], [2.203, 3.893, 19.45], [3.351, 3.388, 15.058], [5.785, 0.336, 23.092], [9.311, 1.339, 19.378], [9.226, 6.628, 19.181], [7.537, 1.483, 22.676], [7.725, 9.006, 17.25], [9.289, 9.396, 21.567], [2.497, 1.668, 15.958], [9.296, 5.589, 23.098], [4.048, 2.732, 21.088], [3.835, 3.793, 17.409], [4.045, 5.259, 21.284], [2.162, 0.112, 17.108], [6.644, 0.56, 12.795], [5.802, 3.857, 19.406], [1.428, 3.596, 14.336], [9.281, 2.78, 23.052], [7.536, 2.73, 21.091], [2.292, 9.401, 21.561], [9.28, 9.108, 19.441], [0.54, 5.258, 21.284], [4.049, 8.177, 18.987], [2.421, 1.375, 18.746], [0.522, 2.496, 18.985], [9.341, 3.87, 19.4], [0.294, 1.201, 17.37], [4.346, 2.1, 13.89], [2.128, 5.109, 17.66], [0.526, 9.187, 17.454], [0.538, 7.982, 21.084], [7.546, 6.737, 22.676], [9.302, 5.172, 17.684], [7.547, 7.981, 21.086], [8.502, 7.521, 15.477], [1.117, 5.86, 14.222], [5.854, 4.993, 17.312], [5.579, 1.432, 18.638], [2.254, 9.388, 15.016], [8.603, 2.838, 14.735], [8.057, 2.089, 11.271], [3.972, 9.637, 17.521], [7.258, 6.371, 14.3], [7.684, 3.788, 17.434], [2.668, 5.369, 15.798], [10.608, 2.283, 15.359], [3.835, 9.494, 12.853], [5.398, 4.192, 15.299], [0.493, 3.774, 17.357], [4.626, 1.042, 12.331], [8.338, 4.686, 13.997], [5.554, 6.826, 18.59], [5.183, 6.203, 13.714], [6.514, 2.192, 14.606]]}, "run_times": ["melt and quench of 2 cells with the learned potential PET-MAD, 64 runs (164 atoms): 2,374 to 6,176 s each on 4 vCPUs (AMD EPYC, Intel Xeon).", "r²SCAN relaxation, 128 runs (164 atoms): 116 to 1,543 s each on 16 vCPUs (AMD EPYC, Intel Xeon).", "HSE06 single point, 4 runs (164 atoms): 417 to 856 s each on 16 vCPUs (AMD EPYC, Intel Xeon)."]}